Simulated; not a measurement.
{"formula": "CsK4AuAs2", "space_group": "P6_3/mmc", "property": "electric field gradients and quadrupole couplings", "method": {"name": "r²SCAN+rVV10", "program": "dft", "known_error": "These runs use's own PAW data, which differ from the ground state's."}, "notes": ["The gradients are for atoms at rest. Vzz is the tensor's principal value of largest size. A coupling is the size of eQVzz/h, for the isotope's tabulated quadrupole moment Q (Stone, IAEA, INDC(NDS)-0833, 2021). A site's number counts its element's sites in the structure's order.", "Spin–orbit coupling is left out, which can move the gradients at and beside Au. In our tests it moved some heavy elements' by next to nothing, and Bi's in Bi₂Se₃ by over half."], "caution": "The crystal's structure or ground state is in some doubt; see the notes after the results.", "structure": {"cell": {"a": 5.81, "c": 19.193}, "sites": [["Cs", "2c", "1/3", "2/3", 0.25], ["K", "4e", 0, 0, 0.1434], ["K", "4f", "1/3", "2/3", 0.0485], ["Au", "2d", "1/3", "2/3", 0.75], ["As", "4f", "1/3", "2/3", 0.6197]], "relaxed_in": "r²SCAN+rVV10", "starting_structure": "a calculated one, made by putting other elements into a structure from the Materials Project or the Crystallography Open Database and relaxing it with the learned potential PET-OMat"}, "values": {"sites": {"Cs": {"Vzz_1e21_V_per_m2": 6.2, "asymmetry": 0.0, "isotope": "133Cs", "quadrupole_coupling_size_MHz": 0.515, "highest_NQR_line_MHz": 0.11}, "K1": {"Vzz_1e21_V_per_m2": 3.84, "asymmetry": 0.0, "isotope": "39K", "quadrupole_coupling_size_MHz": 5.61, "highest_NQR_line_MHz": 2.8}, "K2": {"Vzz_1e21_V_per_m2": -0.21, "asymmetry": 0.0, "isotope": "39K", "quadrupole_coupling_size_MHz": 0.312, "highest_NQR_line_MHz": 0.156}, "Au": {"Vzz_1e21_V_per_m2": -59.2, "asymmetry": 0.0, "Vzz_axis": "along c (towards a neighbouring As)", "isotope": "197Au", "quadrupole_coupling_size_MHz": 784, "highest_NQR_line_MHz": 392}, "As": {"Vzz_1e21_V_per_m2": 8.7, "asymmetry": 0.0, "isotope": "75As", "quadrupole_coupling_size_MHz": 65.4, "highest_NQR_line_MHz": 32.7}}}, "ground_state": {"method": "r²SCAN+rVV10", "program": "dft", "energy_above_hull_meV_per_atom": 9, "magnetic_order": "none"}, "notes_on_the_results": {"notes": ["By Löwdin's projections in the DFT code, Au's d orbitals hold 9.66 electrons, and dxy + dx²−y² − (dxz + dyz)/2 − dz² is +0.15, with z along the axis of Vzz. These counts move charge from anions to cations, so they compare only between sites with like neighbours, and to about 0.03 electron. A positive imbalance makes Vzz more positive, but uneven p orbitals, which aren't counted, often outweigh it.", "The gradient at Au is less sure than the known error says. Those of linear gold(I) were 11 to 38% too small, and those of square-planar gold(III) up to 1.9 mm/s off, most of all where the measured one is near zero.", "The remaining notes are on the crystal's structure and ground state.", "At its size, the gap in r²SCAN+rVV10 is typically 20 to 40% too narrow, by our tests, and can be under half the real one."]}, "run_times": {"this_property": ["r²SCAN+rVV10 single point with electric field gradients (16 atoms, 98 k-points): 56 s on 4 vCPUs (Intel Xeon).", "r²SCAN+rVV10 single point (16 atoms, 98 k-points): 49 s on 4 vCPUs (Intel Xeon).", "Together these used 7.0 vCPU-minutes."]}}